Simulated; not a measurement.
{"film": "amorphous In–Ga–Zn oxide (In:Ga:Zn = 3:2:1)", "defect": "one added H", "method": "Plane-wave PAW DFT in VASP 6.6.1, with the potentials In_d, Ga_d_GW, Zn, O and H, at 450 eV, in a periodic amorphous cell of about 72 metal atoms, made self-consistent at the one k-point (¼, ¼, ¼). Each run begins with a rough one in PBEsol, which in a charged cell gives a BRMIX warning, as it starts from neutral atoms. Every run is a single point at a structure that r²SCAN relaxed in our DFT code, in a cell that a learned potential had quenched. A defect's structure is a minimum from a search about one site. It needn't be the lowest there, nor its charge the stable one. The cell has one defect for about 100 O, and a uniform background cancels any charge. Its O are matched to the perfect film's by the least movement, which also names any vacant site, and a distance from the defect is from the nearest of that site and its H. r²SCAN and LAK are meta-GGAs, and HSE06 is a screened hybrid. A shift is a core electron's binding energy, as XPS sees it, less its element's mean in the perfect cell. An initial-state shift has no hole, and is that of the depth of r²SCAN's 1s level, for the metals too. A shift with the hole comes from the cost in total energy of taking an electron from one atom's O 1s, In 3d, Ga 2p or Zn 2p shell and out of the cell, while the valence electrons relax, without spin, and the atoms and the other core electrons are held. That cost less the 1s level's depth is set against its mean over eight O, or two atoms of that metal, drawn at random from the perfect cell, and the difference is added to the initial-state shift. A defect's cell is aligned with the perfect one on the levels of the half of the atoms that lie furthest from the defect. The atoms described are any hydroxyl's O, the nearest metal to any H on metal and, where electrons are trapped, the nearby metal or pair of metals whose spheres gain most s electrons in r²SCAN. Beside an H, those must also match the metals that hold the electrons in our DFT code. If that leaves no O or no metal, the most changed one is added, which is that within 4 Å whose 1s level the defect moves most, up or down. In, Ga and Zn count as bonded to O within 2.65, 2.35 and 2.5 Å, and to H within 2.45, 2.2 and 2.25, and H to O within 1.3.", "film's_making": "The film is modelled by 8 cubic, periodic and stoichiometric cells of 174 atoms, with no surface and no hydrogen of their own. A learned potential cooled each from a melt, at 10 K/ps from 1,900 to 700 K, at no pressure. r²SCAN relaxed the cells to zero pressure, though a cube keeps a shear stress of about 1 GPa, and aged them: it put a vacancy (neutral, and +2) or a proton at each O, or a hydride beside each metal atom, relaxed, undid that and relaxed again, and kept any form that was over 0.04 eV lower with no O–O or metal–metal bond. A wider search can still find lower ones. A sputtered or ALD film isn't made so, and its structure may differ.", "known_errors": "An initial-state shift can have the wrong sign beside a defect: in our first 450 or so defects, r²SCAN's hole added 0.4 to 1.0 eV at a hydroxyl, and took 0.3 to 1.0 eV from a metal with trapped electrons, 0.2 ± 0.1 from a hydride's metal and 0.1 ± 0.2 from an O beside a vacancy. Beside a charged defect that was alone, with no free carriers, the shifts would be roughly 0.2 eV higher for each positive charge and lower for each negative one, which can be 100% of them, and that isn't added. The few drawn atoms leave the zero of the shifts with a hole unsure by about 0.04 eV, or 8% of a shift of 0.5 eV. In five defects' cells, a cutoff of 600 eV or four k-points moved r²SCAN's shifts by at most 0.01 eV, or 2% of their mean size. Between gases, such shifts were within about 5% of those of PySCF with all electrons, though each metal had only two or three gases. No larger cell was tried, and no second code has repeated a film.", "lab_check": "Against hydroxyls' measured O 1s shifts in eight crystalline hydroxides and oxyhydroxides, r²SCAN's were 14% (0.16 eV) off on average, mostly too small, which passes our bar of 25%. LAK's and HSE06's were 12% off. In amorphous InGaZnO₄, ZnGa₂O₄ and ZnAl₂O₄, seven separations of O 1s from a metal's line, less the same in that metal's own oxide, were 92% (0.23 eV) off in r²SCAN, which misses that bar, though the sources themselves scatter by 0.1 to 0.3 eV. The shifts of metal–metal bonds in GaSe and InSe had the right sign and were 33% too small, but are too few for a test. No shift at a vacancy or a hydride was checked.", "series": "XPS shifts: added H atoms in amorphous In–Ga–Zn oxide (In:Ga:Zn = 3:2:1)", "cell": {"name": "cell 7, site 80", "atoms_with_no_defect": "In36 Ga24 Zn12 O102", "side_Å": 13.07, "film's_density_g/cm³": 6.15}, "charge": "−1", "hydrogen_is": "H on metal", "atoms_within_4_Å_of_the_defect_or_described_below,_by_their_numbers_in_this_cell,_xyz_in_Å": "H 174: 0.00 0.00 0.00; Ga 54: -0.55 -0.18 -1.41; O 99: 0.18 -1.15 1.94; In 14: -1.00 0.64 2.00; O 144: 0.71 0.32 -2.67; O 155: -2.41 1.36 0.55; O 80: -0.99 -1.94 -1.95; O 171: -1.86 0.81 -2.23; O 84: 0.02 2.84 1.35; Ga 46: 0.00 -3.21 -1.00; O 86: 1.79 -2.80 -0.85; O 172: 2.90 -0.66 1.76; O 168: 3.11 1.93 0.22; Ga 56: -3.11 1.72 -1.19; Zn 63: 2.81 -2.36 0.79; O 148: -2.59 -0.49 2.68; In 4: -0.50 -3.11 2.18; In 31: 1.60 -0.65 3.42; In 9: 1.72 3.46 0.37; Ga 57: 2.15 -0.59 -3.24; O 121: -1.12 -3.77 0.28; O 137: -3.57 -1.72 -0.15; O 76: 0.02 0.98 3.85", "about_this_form": ["This form came from a search for H on metal, which usually isn't the lowest at this charge: in r²SCAN a hydroxyl beside a metal–metal bond is often lower.", "The film doesn't go back once this defect is undone, so its changes include a lasting rearrangement."], "atoms": [{"line": "O 1s of atom 148", "is": "the most changed O within 4 Å", "neighbours_(and_how_many_O_each_metal_has)": "In at 2.06 Å (6 O), In at 2.06 Å (6 O), In at 2.13 Å (6 O)", "from_the_defect_Å": 3.76, "in_the_perfect_film": "In at 2.12 Å (6 O), In at 2.14 Å (6 O), In at 2.18 Å (6 O), In at 2.31 Å (6 O)", "moved_from_there_Å": 0.43, "initial-state_shift_in_r²SCAN_eV": -0.87, "of_which_the_change_from_the_perfect_film_eV": -0.66, "shift_with_the_hole_eV": {"r²SCAN": -0.87, "LAK": -0.88, "HSE06": -0.9}}, {"line": "Ga 2p of atom 54", "is": "the nearest metal to an H on metal", "neighbours": "O at 1.84, 1.85 and 1.89 Å; H at 1.53 Å; nearest metal In at 3.00 Å", "from_the_defect_Å": 1.53, "in_the_perfect_film": "O at 1.82, 1.86, 1.88 and 1.88 Å; nearest metal Ga at 2.93 Å", "moved_from_there_Å": 0.32, "initial-state_shift_in_r²SCAN_eV": 0.2, "of_which_the_change_from_the_perfect_film_eV": -0.05, "shift_with_the_hole_eV": {"r²SCAN": 0.1, "LAK": 0.08, "HSE06": 0.06}}], "other_atoms_within_4_Å": {"columns": "the atom (and its neighbours), its distance from the defect in Å, its initial-state shift in r²SCAN, and the change in that from the perfect film, in eV", "rows": ["O 99 (In3, was In2Ga) 2.26 -0.54 -0.57", "In 14 (6 O and 1 H, was 6 O) 2.32 -0.08 0.08", "O 144 (InGa2) 2.78 0.14 -0.12", "O 155 (In3Ga) 2.82 -0.11 0.00", "O 80 (In2Ga2) 2.93 0.53 0.19", "O 171 (InGa2) 3.02 0.01 -0.14", "O 84 (In4) 3.15 0.24 -0.04", "Ga 46 (4 O) 3.36 0.24 0.12", "O 86 (InGaZn) 3.43 -0.06 0.14", "O 172 (InGaZn) 3.46 -0.31 -0.20", "O 168 (InGaZn) 3.67 0.44 -0.04", "Ga 56 (5 O) 3.75 0.25 0.06", "Zn 63 (4 O) 3.75 -0.06 0.33", "In 4 (6 O) 3.83 -0.09 -0.49", "In 31 (5 O) 3.83 0.15 -0.09", "In 9 (4 O) 3.88 0.17 0.03", "Ga 57 (4 O) 3.93 0.24 0.01", "O 121 (InGa2) 3.94 -0.08 -0.03", "O 137 (In3) 3.96 -0.22 0.00", "O 76 (In4, was In3) 3.97 0.05 0.09"]}, "initial-state_shifts_in_r²SCAN_of_the_cell's_102_O": {"mean_change_from_the_perfect_film_of_the_13_within_4_Å_eV": -0.11, "greatest_eV": {"here": 0.78, "at_the_same_sites_in_the_perfect_film": 0.69}, "number_over_+0.8_eV": {"here": 0, "at_the_same_sites_in_the_perfect_film": 0}}, "rough_addition_to_the_shifts_beside_the_defect_if_it_were_alone,_with_no_background_or_free_carriers,_as_a_point_charge_in_the_film's_calculated_static_permittivity_eV": -0.18, "mean_seconds_for_one_hole_on_16_vCPUs,_with_the_last_two_starting_from_r²SCAN's_orbitals": {"the start in PBEsol": 256, "r²SCAN": 410, "LAK": 499, "HSE06": 3050}, "run_times": ["r²SCAN ground state, with core levels and field gradients, in VASP, 2 runs (174 to 175 atoms): 716 to 1,096 s each on 16 vCPUs (AMD EPYC, Intel Xeon).", "single points with a core hole in r²SCAN, then LAK, then HSE06, in VASP, 2 runs (175 atoms): 3,548 to 4,885 s each on 16 vCPUs (AMD EPYC, Intel Xeon).", "LAK ground state, with core levels and field gradients, in VASP (175 atoms): 592 s on 16 vCPUs (AMD EPYC).", "HSE06 ground state, with core levels and field gradients, in VASP (175 atoms): 4,482 s on 16 vCPUs (AMD EPYC)."]}